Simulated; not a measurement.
{"formula": "CsLi2BiI6", "space_group": "R-3", "property": "spin–orbit splittings at the band edges", "method": {"name": "r²SCAN with spin–orbit coupling", "program": "dft", "known_error": "In our tests on 11 semiconductors with no atom heavier than tellurium, r²SCAN's split-off energies were typically 5% under the measured ones (in Carrier and Wei, arXiv:cond-mat/0403409), while its gaps are usually too narrow, and its spin splittings have had only one test against measurement (Sakano et al., arXiv:1205.3005)."}, "notes": ["The bands, and so the gap, were made self-consistent with spin–orbit coupling, with no atom moved.", "The crystal has an inversion, which with time reversal keeps every level twofold, so no band's spins are split.", "Coordinates of k are in the reciprocal axes of the conventional cell.", "The remaining notes are on the crystal's structure and ground state.", "Without spin–orbit coupling, the gap in r²SCAN+rVV10 of a compound of Pb, Bi or Po can be far wider than the real one, as it is in PbTe and Bi₂Te₃.", "With spin–orbit coupling a gap in r²SCAN+rVV10 is usually too narrow, so it needn't be nearer the real one than the gap without."], "structure": {"cell": {"a": 7.495, "c": 27.503}, "sites": [["Cs", "3a", 0, 0, 0], ["Li", "6c", 0, 0, 0.1666], ["Bi", "3b", 0, 0, 0.5], ["I", "18f", 0.0034, 0.3263, 0.7707]], "relaxed_in": "r²SCAN+rVV10", "starting_structure": "a calculated one from the Alexandria database"}, "values": {"r²SCAN_gap_without_the_coupling_eV": 3.32, "r²SCAN_gap_with_the_coupling_eV": 2.17, "valence_top_at": "near k = (0.11, 0.09, 0.55)", "conduction_bottom_at": "zone-boundary point k = (0, 0, 1.5)", "valence_spin_splitting_meV": 0, "valence_spin_splitting_coefficient_α_eV_Å": 0, "conduction_spin_splitting_meV": 0, "conduction_spin_splitting_coefficient_α_eV_Å": 0}, "ground_state": {"method": "r²SCAN+rVV10", "program": "dft", "energy_above_hull_meV_per_atom": 40, "magnetic_order": "none"}, "notes_on_the_results": {"notes": ["Without the coupling, the conduction edge at the zone-boundary point k = (0, 0, 1.5) has three levels within 93 meV. With it, the second pair of levels there lies 1.39 eV higher than the first, and the third 1.53 eV higher. The closest fit to one threefold level has a split-off energy of 1.46 eV. That doesn't count as a value, since without the coupling another level lies 2.15 eV higher, and the coupling here may be strong enough to mingle the two.", "Without the coupling, the valence edge isn't a threefold level that lies clear of the other bands, so it gets no split-off energy."]}, "run_times": {"this_property": ["r²SCAN single point, 2 runs (10 atoms): 9 s (25 k-points) and 23 s (100 k-points) on 4 vCPUs (Intel Xeon).", "r²SCAN single point with band energies (10 atoms, 25 k-points, bands at 51 k-points): 11 s on 16 vCPUs (Intel Xeon).", "r²SCAN single point with band energies, 2 runs (10 atoms, 25 k-points): 24 s (bands at 33 k-points) and 26 s (bands at 30 k-points) on 4 vCPUs (Intel Xeon).", "r²SCAN+SOC single point with band energies (10 atoms, 25 k-points, with a search for the band edges over many further k-points): 48 s on 16 vCPUs (Intel Xeon).", "Together these used 21 vCPU-minutes."]}}